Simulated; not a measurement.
{"formula": "Pd13Te2", "space_group": "P-1", "property": "orbital make-up of the electronic states", "method": {"name": "r²SCAN, with Löwdin's projections of the states", "program": "our DFT code", "known_error": "In our tests on 61 crystals, our DFT code and VASP agreed within 0.05 eV on a centre and 1 point on a share nine times in ten, but another choice of orbitals often changes a share by 10 to 60% of itself, and typically moves a centre by 0.1 eV, or by 0.3 for an early metal's d and 0.7 for a metal's p."}, "notes": ["Our DFT code projects the states on free atoms' orbitals, made orthogonal by Löwdin's method, and our own script averages over energy, so counts and shares are approximate.", "A shell's centre is the mean energy of the middle 80% of its filled states, over all its element's atoms, and its marks are the means around their 10% and 90% points. Its count includes its share of the bonds, so a formally empty shell has one too.", "Energies are from the Fermi level, and states are counted down to −12 eV, or −17 for Te 5s and Te 5p. A shell may have gaps between its marks, so its centre is a mean and needn't be a level. Weight in a distant band can pull a mark far out, and the centre too.", "Densities of states are of both spins, and are converged to about 5%, except beside narrow peaks and in dips. Those at the Fermi level are averaged over about 0.1 eV, so beside a steep edge they take in its tail.", "The rest of the states lies in shells that aren't named, such as most elements' outer s, or in no orbital, as between the atoms. Most metals' empty p shells aren't projected on, so their neighbours' counts and shares take in part of that weight.", "These states are calculated without spin–orbit coupling, which would split Te 5p."], "structure": {"cell": {"a": 6.242, "b": 6.271, "c": 6.944, "alpha": 68.3, "beta": 70.37, "gamma": 84.01}, "sites": [["Pd", "1a", 0, 0, 0], ["Pd", "2i", 0.0667, 0.7405, 0.3961], ["Pd", "2i", 0.195, 0.2077, 0.1926], ["Pd", "2i", 0.267, 0.9343, 0.5961], ["Pd", "2i", 0.3331, 0.6678, 0.9961], ["Pd", "2i", 0.3992, 0.396, 0.391], ["Pd", "2i", 0.4693, 0.1277, 0.8009], ["Te", "2i", 0.1642, 0.4625, 0.7614]], "relaxed_in": "r²SCAN", "starting_structure": "a calculated one from the Alexandria database"}, "values": {"filled_shells": {"Pd 4d": {"electrons_per_atom": 9.3, "centre_eV": -2.5, "lower_mark_eV": -4.5, "upper_mark_eV": -0.6}, "Te 5s": {"electrons_per_atom": 1.7, "centre_eV": -12.43, "lower_mark_eV": -13.6, "upper_mark_eV": -3.2}, "Te 5p": {"electrons_per_atom": 3.7, "centre_eV": -5.44, "lower_mark_eV": -6.8, "upper_mark_eV": -1.6}}, "states_at_the_fermi_level_per_eV_per_atom": 0.66, "mean_states_per_eV_per_atom_in_ranges_from_the_fermi_level": {"−1.5 to 0 eV": 1.63, "−0.3 to 0 eV": 1.15, "0 to 0.3 eV": 0.55, "0 to 1.5 eV": 0.41}, "shares_at_the_fermi_level_percent": {"Pd 4d": 80, "Te 5p": 9, "Te 5s": 2, "the rest": 10}, "states_at_the_fermi_level_per_eV_per_atom_of_its_element": {"Pd 4d": 0.61, "Te 5s": 0.083, "Te 5p": 0.43}}, "ground_state": {"method": "r²SCAN", "program": "our DFT code", "energy_above_hull_meV_per_atom": 19, "magnetic_order": "none"}, "notes_on_the_results": {"notes": ["Within 1.5 eV of the Fermi level the density of states, per eV and atom and averaged over about 0.1 eV, is highest (1.91) at −1.35 eV. Within 1.5 eV of the Fermi level it is lowest (0.25) at the upper end of that range."]}, "run_times": {"this_property": ["Our DFT code, r²SCAN single point with density of states (15 atoms, 6×6×6 k-mesh, 11×11×11 k-mesh for the density of states): 2.1 min on 16 vCPUs (AMD EPYC)."]}}